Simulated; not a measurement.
{"material": "amorphous SiO₂/largely crystalline HfO₂ with an oxide layer of 50% Al and 50% Ra", "family": "dipole layers between amorphous silica and largely crystalline hafnia", "design": {"dopant": "Ra", "codopant": "Al", "share": 50}, "added_cations_1e14_per_cm2": {"Al": 3.63, "Ra": 3.63}, "method": "Learned potentials made this structure. NEP89 quenched the two films, and PET-MAD relaxed them, and then, with every mass set to 25 u, melted the middle of the stack at 5000 K, held it at 3200 K for 4.5 ps, cooled it to 1400 K in 9 ps and then to 100 K, and relaxed it. r²SCAN at 500 eV (PAW, Γ point, dipole correction) then relaxed it for up to 12 steps, towards 0.12 eV/Å. Atoms tagged 0 stayed where the potentials put them, and those tagged 2 moved as one body. The undoped stacks' and crystalline oxides' values were calculated beforehand in the DFT code, with the same PAW files. A threshold shift is the vacuum step of a blank, which is the same stack with a layer of HfO₂, less this stack's.", "check_against_measurements": "This method missed its check: for six elements, differences between mean shifts were 0.32 V off, where 0.25 was allowed and predicting no change gives 0.44. That supports a large change's direction, and not its size. The other quantities are unchecked. Measured with Al alone, in other stacks: +40 mV for each 10¹⁴/cm² (Suarez-Segovia et al., IEEE Electron Device Letters), and +0.12 V for 0.56 nm of its oxide (Zheng et al., IEEE Transactions on Electron Devices, 2022). No measured shift was compared for Ra.", "limits": "There is no silicon channel, gate metal or fixed charge, and the layer was put at the interface by hand. The potentials have no explicit long-range electrostatics. PET-MAD's energies favour large dipoles more than r²SCAN's do, so it probably exaggerates differences between layers. The slab's free faces can set its gap. The melt's height is fixed by an assumed volume for each oxide, which the added thickness mostly repeats.", "note": "This is one small glass. Its step scatters from glass to glass by 0.6 to 1.2 V, depending on the layer, so only the mean of many is a prediction. A state's shares are as the DFT code divides it among the atoms, and another division would give other shares.", "zero_of_the_shifts": "The blank only adds HfO₂ to HfO₂, which should shift nothing, yet its vacuum step lies 0.26 ± 0.05 V from that of the stack with no layer, for an unknown cause. So the zero of these shifts is unsure by about that much, and those from the blank were mostly more negative than the measured ones.", "threshold_shift_of_all_cells_V": {"mean": -0.494, "standard_error": 0.077, "cells": 127, "mean_from_the_stack_with_no_layer": -0.227}, "r2SCAN": {"vacuum_step_hafnia_less_silica_eV": -1.154, "slab_gap_eV": 3.731, "highest_filled_state_shares": {"Si": 0.0, "O": 0.94, "Hf": 0.06, "Ra": 0.0, "Al": 0.0}, "lowest_empty_state_shares": {"Si": 0.0, "O": 0.4, "Hf": 0.59, "Ra": 0.0, "Al": 0.0}, "threshold_shift_V": -0.242, "largest_force_left_eV_per_angstrom": 0.09, "dopants": {"Al": {"effective_coordination_number": 3.82, "oxygen_bond_angstrom": 1.745, "share_of_its_oxygens_on_Si": 0.71, "share_of_its_oxygens_on_Hf": 0.29}, "Ra": {"effective_coordination_number": 5.63, "oxygen_bond_angstrom": 2.813, "share_of_its_oxygens_on_Si": 0.28, "share_of_its_oxygens_on_Hf": 0.78}}, "Si_O_Si_bridges": 42, "oxygens_on_one_Si": 11, "O_O_bonds": 0}, "structure_from_the_learned_potentials": {"cell_angstrom": [10.5, 10.5, 29.0], "elements": "Si O O Si O O O O O O O O O O Si O O O O Si O Si O Si O O O Si O O Si O Si Si O O O O O Si O O Si Si Si Si Si O O O O O O Si Si O O O Si Si Si Si O O O O O O Si Si O O O O Hf O O Hf Hf O O Hf O O O O O Hf Hf O O Hf Hf O O Hf O O O O O Hf O O O Hf Hf Hf O O Hf O O O Hf O O O O O O O O Hf O Hf Hf Hf Hf O O O O O O O O Hf Hf Hf Hf O O O O O O O Ra Ra Ra O Al Al Al O Al O O O O Ra", "tags": "100111110011010010000000101011011001100100010100000110010011110011111001221221222221111112221121211121212221121212221122112211212111221212221111111111111111111111", "positions_angstrom": [[6.072, 5.865, 9.596], [6.033, 1.217, 6.213], [3.886, 8.082, 8.529], [4.208, 5.04, 11.642], [1.033, 1.145, 11.889], [9.438, 7.527, 10.308], [10.163, 0.315, 9.786], [6.879, 7.213, 9.45], [4.447, 2.524, 7.94], [1.002, 2.716, 5.176], [2.864, 2.769, 12.785], [7.692, 2.318, 11.401], [8.086, 0.843, 7.899], [1.557, 7.767, 9.712], [3.244, 1.565, 8.47], [6.092, 9.52, 7.745], [2.734, 5.007, 10.857], [9.304, 9.105, 7.948], [6.905, 5.936, 5.942], [1.547, 9.244, 5.78], [5.449, 5.414, 8.192], [9.769, 4.477, 8.409], [0.288, 3.91, 7.309], [2.596, 6.413, 5.903], [6.694, 0.072, 12.546], [10.462, 9.365, 5.501], [7.836, 9.787, 10.065], [6.982, 0.121, 6.916], [7.003, 8.793, 14.817], [4.96, 6.133, 10.735], [2.14, 1.703, 5.791], [8.58, 4.74, 12.01], [6.688, 8.925, 13.301], [4.805, 9.402, 8.716], [7.857, 9.764, 5.847], [9.056, 3.481, 9.484], [0.65, 6.378, 11.806], [8.753, 5.523, 7.719], [1.642, 5.239, 5.305], [3.671, 2.33, 11.459], [5.622, 3.816, 6.041], [9.032, 7.354, 5.884], [8.516, 5.862, 6.155], [7.948, 1.247, 12.577], [4.952, 2.414, 6.389], [10.49, 0.09, 11.374], [9.152, 8.893, 6.313], [4.192, 6.049, 5.884], [2.104, 0.169, 5.239], [2.278, 7.878, 5.198], [9.487, 4.816, 5.294], [2.942, 2.009, 10.011], [0.584, 9.093, 11.713], [5.515, 5.344, 6.556], [2.284, 7.912, 8.28], [5.197, 9.56, 10.289], [2.138, 6.531, 7.458], [2.01, 1.713, 7.427], [8.844, 10.31, 8.948], [0.387, 7.766, 10.818], [1.174, 5.03, 10.862], [8.075, 3.791, 10.778], [3.814, 0.082, 8.307], [1.738, 9.137, 7.384], [0.391, 5.137, 9.487], [9.185, 0.26, 12.323], [4.241, 5.454, 13.166], [4.336, 0.931, 11.919], [5.203, 10.148, 11.757], [0.465, 4.179, 5.719], [3.65, 2.209, 5.442], [5.059, 8.943, 12.853], [7.265, 10.126, 23.757], [2.017, 3.115, 23.774], [7.896, 8.058, 19.831], [2.017, 10.12, 23.762], [4.461, 6.612, 23.824], [2.55, 8.132, 19.643], [5.89, 3.115, 22.283], [9.705, 3.119, 23.82], [7.265, 3.122, 23.751], [0.644, 10.12, 22.291], [9.706, 6.622, 23.814], [1.476, 2.591, 17.166], [6.297, 6.601, 20.174], [9.713, 8.584, 19.11], [8.447, 2.991, 19.254], [7.199, 1.317, 19.615], [7.365, 4.663, 19.677], [2.017, 6.622, 23.773], [4.461, 3.11, 23.818], [0.647, 3.122, 22.3], [2.024, 4.698, 19.672], [0.663, 4.982, 17.916], [10.03, 4.87, 22.005], [5.303, 9.931, 17.647], [2.053, 8.368, 21.811], [0.629, 3.26, 20.147], [5.474, 0.163, 20.05], [4.113, 1.062, 18.036], [7.302, 8.37, 21.806], [10.427, 6.962, 18.185], [10.028, 8.371, 21.999], [1.038, 6.619, 20.14], [2.056, 4.872, 21.818], [8.56, 8.37, 23.388], [3.309, 1.363, 23.396], [10.294, 2.623, 18.378], [3.481, 6.105, 19.199], [7.303, 4.878, 21.802], [3.636, 1.214, 19.984], [4.46, 10.112, 23.821], [2.514, 4.817, 15.587], [9.706, 10.12, 23.814], [8.556, 1.37, 23.385], [7.3, 1.371, 21.799], [1.654, 7.997, 17.902], [6.88, 8.326, 18.078], [10.029, 1.373, 22.001], [4.773, 1.363, 21.999], [2.366, 10.158, 19.785], [7.078, 0.591, 17.641], [4.779, 4.866, 22.008], [3.309, 8.362, 23.396], [6.272, 4.911, 18.08], [5.211, 6.69, 18.301], [8.557, 4.87, 23.388], [8.835, 9.842, 17.523], [5.891, 10.116, 22.288], [3.285, 3.161, 19.607], [8.032, 10.076, 19.895], [8.735, 6.164, 19.219], [2.053, 1.375, 21.811], [4.777, 8.364, 22.006], [4.75, 3.52, 11.298], [7.266, 6.621, 23.767], [0.42, 2.502, 14.461], [0.647, 6.621, 22.296], [5.896, 6.616, 22.293], [3.312, 4.863, 23.401], [0.772, 4.122, 15.888], [4.324, 8.511, 18.76], [5.024, 6.487, 16.386], [6.072, 3.028, 20.21], [10.191, 5.33, 14.524], [10.048, 0.71, 18.42], [4.271, 9.666, 16.092], [9.542, 0.233, 15.894], [3.326, 7.205, 14.607], [4.38, 3.412, 16.614], [7.66, 6.414, 15.476], [9.406, 3.08, 16.528], [1.184, 2.508, 12.88], [7.836, 8.113, 10.541], [10.013, 5.187, 12.828], [7.499, 8.001, 12.29], [9.36, 1.841, 15.224], [8.093, 1.909, 14.019], [6.879, 4.56, 10.093], [9.449, 7.914, 16.708], [0.579, 3.97, 11.995], [1.807, 10.477, 16.698]]}, "structure_after_r2SCAN": {"cell_angstrom": [10.5, 10.5, 29.0], "elements": "Si O O Si O O O O O O O O O O Si O O O O Si O Si O Si O O O Si O O Si O Si Si O O O O O Si O O Si Si Si Si Si O O O O O O Si Si O O O Si Si Si Si O O O O O O Si Si O O O O Hf O O Hf Hf O O Hf O O O O O Hf Hf O O Hf Hf O O Hf O O O O O Hf O O O Hf Hf Hf O O Hf O O O Hf O O O O O O O O Hf O Hf Hf Hf Hf O O O O O O O O Hf Hf Hf Hf O O O O O O O Ra Ra Ra O Al Al Al O Al O O O O Ra", "tags": "100111110011010010000000101011011001100100010100000110010011110011111001221221222221111112221121211121212221121212221122112211212111221212221111111111111111111111", "positions_angstrom": [[6.026, 5.8, 9.619], [6.033, 1.217, 6.213], [3.886, 8.082, 8.529], [4.249, 4.862, 11.744], [1.027, 1.037, 11.885], [9.351, 7.414, 10.264], [10.128, 0.338, 9.766], [6.794, 7.174, 9.566], [4.447, 2.524, 7.94], [1.002, 2.716, 5.176], [2.727, 2.71, 12.781], [7.518, 2.15, 11.035], [8.086, 0.843, 7.899], [1.513, 7.778, 9.703], [3.244, 1.565, 8.47], [6.092, 9.52, 7.745], [2.723, 4.968, 11.039], [9.304, 9.105, 7.948], [6.905, 5.936, 5.942], [1.547, 9.244, 5.78], [5.449, 5.414, 8.192], [9.769, 4.477, 8.409], [0.288, 3.91, 7.309], [2.596, 6.413, 5.903], [6.559, 0.032, 12.439], [10.462, 9.365, 5.501], [7.847, 9.734, 10.07], [6.982, 0.121, 6.916], [6.796, 9.02, 14.862], [4.957, 5.964, 10.808], [2.14, 1.703, 5.791], [8.427, 4.593, 11.789], [6.615, 8.972, 13.318], [4.805, 9.402, 8.716], [7.857, 9.764, 5.847], [9.049, 3.405, 9.368], [0.576, 6.348, 11.763], [8.753, 5.523, 7.719], [1.642, 5.239, 5.305], [3.546, 2.206, 11.485], [5.622, 3.816, 6.041], [9.032, 7.354, 5.884], [8.516, 5.862, 6.155], [7.743, 1.252, 12.339], [4.952, 2.414, 6.389], [10.398, 0.081, 11.353], [9.152, 8.893, 6.313], [4.192, 6.049, 5.884], [2.104, 0.169, 5.239], [2.278, 7.878, 5.198], [9.487, 4.816, 5.294], [2.879, 1.982, 9.998], [0.382, 9.043, 11.679], [5.515, 5.344, 6.556], [2.284, 7.912, 8.28], [5.182, 9.54, 10.277], [2.138, 6.531, 7.458], [2.01, 1.713, 7.427], [8.824, 10.299, 8.943], [0.295, 7.715, 10.766], [1.168, 5.003, 10.874], [7.963, 3.647, 10.568], [3.814, 0.082, 8.307], [1.738, 9.137, 7.384], [0.413, 5.108, 9.478], [9.084, 0.38, 12.259], [4.438, 5.224, 13.27], [4.085, 0.751, 11.954], [5.062, 10.052, 11.759], [0.465, 4.179, 5.719], [3.65, 2.209, 5.442], [5.014, 8.82, 12.814], [6.545, 10.121, 23.215], [1.297, 3.11, 23.232], [7.189, 8.094, 19.281], [1.297, 10.114, 23.22], [3.74, 6.607, 23.281], [1.858, 8.147, 19.09], [5.169, 3.11, 21.741], [8.984, 3.114, 23.278], [6.544, 3.117, 23.208], [-0.076, 10.115, 21.749], [8.986, 6.617, 23.272], [0.838, 2.576, 16.868], [5.605, 6.578, 19.65], [8.89, 8.642, 18.387], [7.776, 2.95, 18.76], [6.576, 1.226, 19.074], [6.7, 4.624, 19.149], [1.296, 6.617, 23.231], [3.74, 3.104, 23.276], [-0.074, 3.116, 21.758], [1.37, 4.68, 19.153], [0.128, 5.074, 17.434], [9.309, 4.864, 21.463], [4.641, 9.903, 17.07], [1.333, 8.362, 21.269], [-0.052, 3.251, 19.639], [4.799, 0.159, 19.488], [3.501, 1.066, 17.428], [6.581, 8.364, 21.264], [9.727, 6.962, 17.689], [9.308, 8.366, 21.457], [0.324, 6.662, 19.622], [1.336, 4.867, 21.276], [7.839, 8.365, 22.846], [2.589, 1.357, 22.854], [9.592, 2.461, 17.941], [2.791, 6.148, 18.745], [6.583, 4.872, 21.26], [3.005, 1.243, 19.362], [3.74, 10.107, 23.279], [1.938, 4.725, 14.947], [8.986, 10.115, 23.272], [7.836, 1.365, 22.843], [6.58, 1.365, 21.257], [0.927, 8.047, 17.38], [6.159, 8.285, 17.56], [9.308, 1.368, 21.459], [4.053, 1.358, 21.457], [1.711, 10.189, 19.208], [6.448, 0.466, 17.1], [4.058, 4.861, 21.466], [2.588, 8.357, 22.854], [5.699, 4.919, 17.505], [4.528, 6.676, 17.825], [7.836, 4.864, 22.846], [8.09, 9.63, 16.615], [5.17, 10.11, 21.746], [2.64, 3.189, 19.155], [7.342, 10.061, 19.636], [8.083, 6.152, 18.764], [1.333, 1.369, 21.269], [4.056, 8.358, 21.463], [4.707, 3.325, 11.356], [6.546, 6.616, 23.225], [0.012, 2.452, 14.193], [-0.073, 6.615, 21.754], [5.175, 6.611, 21.751], [2.592, 4.858, 22.859], [0.273, 4.122, 15.612], [3.619, 8.509, 18.162], [4.363, 6.436, 15.925], [5.412, 2.996, 19.671], [9.646, 5.316, 14.316], [9.195, 0.614, 17.754], [3.686, 9.577, 15.469], [9.05, 0.168, 15.221], [2.815, 7.229, 14.191], [4.005, 3.489, 15.702], [6.993, 6.017, 15.047], [8.808, 3.094, 16.116], [1.026, 2.479, 12.799], [7.795, 8.08, 10.604], [9.789, 5.125, 12.654], [7.499, 8.025, 12.382], [8.925, 1.862, 14.858], [7.652, 2.092, 13.678], [6.768, 4.405, 9.896], [8.807, 7.684, 16.076], [0.458, 3.932, 11.905], [1.214, 10.491, 16.183]]}, "run_times": ["melt and quench of 2 cells with the learned potential PET-MAD, 64 runs (162 atoms): 1,942 to 4,843 s each on 4 vCPUs (AMD EPYC, Intel Xeon).", "r²SCAN relaxation, 128 runs (162 atoms): 213 to 3,487 s each on 16 vCPUs (AMD EPYC, Intel Xeon).", "HSE06 single point, 4 runs (162 atoms): 489 to 642 s each on 16 vCPUs (AMD EPYC)."]}